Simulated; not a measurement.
{"step": "Al(C2H5)Cl2* → Al(C2H5)Cl* + Cl*", "face": "RuAl(100)", "about": "Part of a network of reactions for the thermal atomic layer deposition of RuAl on itself. The slab was cut from the crystal at rev-vdW-DF2's lattice (a = 2.993 Å), and is 8.8 Å thick, with its lowest 57% of atoms held and Al outermost. In rev-vdW-DF2 it had the lowest surface energy of 8 endings of 5 low-index faces that aren't polar, each in its smallest cell, at chemical potentials midway between those of the film's equilibria with its two neighbouring solids. In rev-vdW-DF2's tests of this slab with Cl, CO and an adatom, a finer k-mesh than the energies' moved an energy of adsorption by up to 0.02 eV (0.9%), a wider cell (where the site was the same) by 0.02 eV (0.9%), and more held layers by 0.02 eV (1.2%), where the percentages are of those energies' mean size.", "method": "Plane-wave PAW DFT in our DFT code. rev-vdW-DF2 made the structures and vibrations, from starts that learned potentials proposed, and r²SCAN+rVV10, optB88-vdW and RPBE are single points on those structures. optB88-vdW is close kin to rev-vdW-DF2, so their agreement shows little, and RPBE has no dispersion, so it binds large fragments too weakly. A star marks what is adsorbed. Each fragment is alone in its cell on a clean face, where a film that grows is crowded and rough. Energies are electronic, with no zero-point energy unless they say so. The slab is Al48Ru36, with its lowest 48 atoms held, in a cell of 1.07 nm² by 27.5 Å, with a dipole correction. Its k-mesh is 2×2 shifted for structures and 3×3 for energies, which are extrapolated from a Gaussian smearing of 0.2 eV. Each energy had a search for lower electronic states. rev-vdW-DF2's also tested for a magnet, and the other methods have spin only where it found one. Wavenumbers are with the slab held still, so by the reduced mass the stretch of a bond to one of its atoms is too low, by up to about half where that atom is much the lighter. Reactants and products are each at their lowest found, and apart, from runs that aren't among those timed here. Free molecules and solids were relaxed in rev-vdW-DF2 too, in cells and meshes of their own, and each method has one cutoff for them and the slab. Atoms count as bonded within 1.22 times the sum of their covalent radii plus 0.1 Å, and hollows of different stacking aren't told apart.", "search": "The learned potential PET-MAD began 18 scans and 40 guesses with the bonds half made, and refined the lowest, which it also tried at 24 other places. Another learned potential climbed from 32 copies of the lowest tops. DFT tried 4 of the lowest paths, and a lower one may exist. Moves between sites and conformers are taken to be faster than the step. One calculator jumped between all these structures, which is the likely cause of any warning on its trajectory's energy.", "known_errors": ["Against 15 barriers of small molecules on Ru, Rh, Ir and NiAl, derived from measurements (three are those of functionals that match molecular beams, one of them RPBE), the mean absolute error was 0.41 eV (46% of the mean size) in rev-vdW-DF2, 0.50 (55%) in r²SCAN+rVV10, 0.35 (39%) in optB88-vdW and 0.16 (18%) in RPBE. On average rev-vdW-DF2 put the 7 from the gas 0.56 eV (77%) too low, the 5 splittings on the surface 0.29 eV (31%) too low and the 3 recombinations 0.28 eV (22%) too high. In rev-vdW-DF2, 29 differences between them of over 0.2 eV (0.87 on average) were 58% off, and 86% had the right sign. So rev-vdW-DF2 missed our pass mark (0.2 eV and 25%, with differences under 50% off and 85% right in sign). RPBE met it. Trends between faces are barely tested. No measured case had a halogen, a precursor or a large ligand, or was on Mo or a silicide.", "In all 26 whole reactions that were checked against tabulated enthalpies (of metal halides, carbonyls and RuO₄), all four methods put the way from the gaseous precursor to the film too far uphill, by a mean 1.6 to 1.9 eV a molecule (47% to 57% of the mean size). Their spread doesn't show this error, and how it's shared among the steps is unknown.", "A random 162 steps were searched again on PET-MAD alone, about three times as hard and from another seed. In rev-vdW-DF2 its top was over 0.1 eV lower (about 14% of a typical barrier) in 24, and that much higher in 11. Only 10 of the lower ones were converged saddles that lead to the products, and those were at most 0.5 eV lower.", "As a test of the program alone, VASP made r²SCAN+rVV10 single points on the same structures for 1099 steps of smaller fragments without spin. Its barriers differed from our DFT code's by a mean 0.004 eV (0.6% of their mean size), and by at most 0.03."], "outcome": "The top is a saddle that was converged on DFT's forces, with a negative curvature along its mode. DFT relaxations from its two sides gave the structures before and after it. Those could stop at 0.05 eV/Å, so either may be a shelf and no true minimum.", "top_above_the_reactants_eV": {"rev-vdW-DF2": 0.51, "r²SCAN+rVV10": 0.65, "optB88-vdW": 0.48, "RPBE": 0.44, "range": "0.21 eV, 40% of their mean size (0.17 eV without RPBE)"}, "top_above_the_free_molecule_eV": {"rev-vdW-DF2": -1.76, "r²SCAN+rVV10": -1.73, "optB88-vdW": -1.86, "RPBE": -0.87, "range": "0.99 eV, 64% of their mean size (0.13 eV without RPBE)", "signs": "agree"}, "reaction_energy_eV": {"rev-vdW-DF2": 0.5, "r²SCAN+rVV10": 0.63, "optB88-vdW": 0.48, "RPBE": 0.31, "range": "0.32 eV, 67% of their mean size (0.15 eV without RPBE)", "signs": "agree"}, "rates": {"about": "By transition-state theory, at kT/h over the highest in free energy of the top and the two sides, with no tunnelling, diffusion or count of equivalent paths. Where two fragments meet, a constant is per site, and is to be multiplied by both coverages. The adsorbate's atoms vibrate harmonically on a rigid slab, with imaginary modes and those under 50 cm⁻¹ raised to that, which understates the entropy of what is loosely bound.", "°C": [200, 300, 400], "forward": {"rev-vdW-DF2_zero_point_change_to_the_top_eV": -0.01, "rev-vdW-DF2_prefactor_over_the_top_at_300_°C_per_s": "7.5e+12", "log10_rate_constant_per_s": {"rev-vdW-DF2": [7.5, 8.5, 9.1], "r²SCAN+rVV10": [6.1, 7.3, 8.1], "optB88-vdW": [7.9, 8.8, 9.4], "RPBE": [8.3, 9.1, 9.7], "range": [2.2, 1.8, 1.6], "range_without_RPBE": [1.8, 1.5, 1.3]}}, "backward": {"rev-vdW-DF2_zero_point_change_to_the_top_eV": -0.01, "rev-vdW-DF2_prefactor_over_the_top_at_300_°C_per_s": "9.8e+11", "log10_rate_constant_per_s": {"rev-vdW-DF2": [12.0, 12.0, 12.0], "r²SCAN+rVV10": [11.8, 11.9, 11.9], "optB88-vdW": [12.0, 12.0, 12.0], "RPBE": [10.7, 10.9, 11.1], "range": [1.3, 1.1, 0.9], "range_without_RPBE": [0.2, 0.1, 0.1]}}, "from_the_gas": {"about": "Of an ideal gas that is trapped at every collision, and then either leaves or takes this step, on 15 sites a nm².", "collisions_per_site_and_s_at_10_Pa": [7200.0, 6500.0, 6000.0], "log10_chance_per_collision": {"rev-vdW-DF2": [0.0, 0.0, 0.0], "r²SCAN+rVV10": [0.0, 0.0, 0.0], "optB88-vdW": [0.0, 0.0, 0.0], "RPBE": [0.0, 0.0, 0.0], "range": [0.0, 0.0, 0.0], "range_without_RPBE": [0.0, 0.0, 0.0]}}}, "in_rev-vdW-DF2": {"apart": {"Al(C2H5)Cl2*": "Al to 4 Al and 1 Ru; Cl to 1 Al (×2)", "Al(C2H5)Cl*": "Al to 4 Al and 1 Ru; Cl to 1 Al", "Cl*": "Cl to 1 Al"}, "along_the_path": {"before": {"eV_against_the_top_on_the_structures_mesh": -0.52, "parting_Al1–Cl9_Å": 2.35, "bonded": "Al to 4 Al and 1 Ru; Cl to 1 Al (×2)"}, "top": {"eV_against_the_top_on_the_structures_mesh": 0.0, "parting_Al1–Cl9_Å": 3.95, "bonded": "Al to 4 Al and 1 Ru; Cl to 1 Al (×2)"}, "after": {"eV_against_the_top_on_the_structures_mesh": -0.04, "parting_Al1–Cl9_Å": 4.6, "bonded": "Al to 4 Al and 1 Ru; Cl to 1 Al (×2)"}}, "at_the_top": {"bonds_to_the_slab_Å": {"Al1–Ru(s)": [2.42], "Al1–Al(s)": [2.8, 2.88, 2.91, 2.95], "Cl9–Al(s)": [2.32], "Cl10–Al(s)": [2.42]}, "own_bonds_Å": {"Al1–C2": 1.98, "C2–C5": 1.53, "Al1–Cl10": 2.33}, "bader_charge_e": -0.54, "bader_charges_e": {"Al1": 1.92, "C2": -0.66, "C5": 0.01, "Cl9": -0.85, "Cl10": -0.89}, "work_function_eV": {"clean": 3.36, "with_it": 3.98}, "d_band_centre_of_the_bonded_atoms_when_clean_eV": -1.24, "largest_move_of_a_slab_atom_Å": 0.66, "wavenumbers_cm-1": "15i 50 71 75 80 84 99 155 177 215 217 230 263 347 562 596 896 928 994 1162 1210 1349 1385 1430 1452 2895 2913 2940 2959 2962", "structure_Å": "Al1 0.00 0.00 1.82; C2 -1.04 -0.14 3.49; H3 -0.87 0.80 4.06; H4 -0.55 -0.93 4.09; C5 -2.53 -0.43 3.35; H6 -2.71 -1.40 2.84; H7 -3.04 -0.50 4.33; H8 -3.05 0.35 2.78; Cl9 -0.76 -3.85 2.28; Cl10 2.15 0.39 2.62; Ru(s) -0.03 -0.04 -0.60; Al(s) -2.30 -0.52 0.04; Al(s) 0.38 -2.33 0.11; Al(s) -0.48 2.24 0.08; Al(s) 2.25 0.43 0.20; Al(s) -1.27 -4.57 0.14"}}, "notes": ["No barrier was sought between the gas and its adsorbed state."], "run_times": ["a search for a fragment's poses with the learned potential PET-MAD (94 atoms): 445 s on 16 vCPUs (AMD EPYC).", "a search for a step's saddles with the learned potential PET-MAD (94 atoms): 794 s on 16 vCPUs (Intel Xeon).", "rev-vdW-DF2 search for a saddle and its ends in our DFT code, with the learned potential PET-MAD choosing the steps, 2 runs (94 atoms): 572 to 877 s each on 16 vCPUs (AMD EPYC).", "rev-vdW-DF2 relaxation of a slab in our DFT code (84 atoms): 28 s on 16 vCPUs (AMD EPYC).", "rev-vdW-DF2 single point on a slab in our DFT code, with a search for lower electronic states, 3 runs (84 to 94 atoms): 16 to 333 s each on 16 vCPUs (AMD EPYC).", "r²SCAN+rVV10 single point on a slab in our DFT code, with a search for lower electronic states, 2 runs (84 to 94 atoms): 105 to 186 s each on 16 vCPUs (AMD EPYC).", "optB88-vdW single point on a slab in our DFT code, with a search for lower electronic states, 2 runs (84 to 94 atoms): 30 to 68 s each on 16 vCPUs (AMD EPYC, Intel Xeon).", "RPBE single point on a slab in our DFT code, with a search for lower electronic states, 2 runs (84 to 94 atoms): 25 to 129 s each on 16 vCPUs (AMD EPYC, Intel Xeon).", "searches for saddles and their ends with a learned potential, and not DFT (94 atoms): 21 s on one shared H100.", "rev-vdW-DF2 force constants of an adsorbate by finite differences in our DFT code, 2 runs (94 atoms): 433 to 571 s each on 16 vCPUs (AMD EPYC)."]}